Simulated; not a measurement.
{"property": "capture of carriers at a defect's level", "host": "germanium", "formula": "Ge", "space_group": "Fd-3m", "defect": "C on a site of Ge next to S on a site of Ge", "symbol": "C_Ge–S_Ge", "level": "(+1/0)", "series": ["Capture at the levels of C_Ge–S_Ge in germanium", "Capture at the (+1/0) level of C_Ge in germanium, alone and with a neighbouring defect", "Capture at the (+1/0) level of S_Ge in germanium, alone and with a neighbouring defect"], "method": "Every value is calculated by DFT, and not measured, in our plane-wave PAW DFT code. Each is under its method's name: the screened hybrid HSE06; DD-r²SCAN, which is r²SCAN with a share of 1/ε∞ = 0.065 of unscreened exact exchange; the middle-range hybrid HISS; or plain r²SCAN, whose gap is too narrow. The cell has 216 sites, on the measured lattice (at 298 K, doi:10.1107/S0021889875010965), with a shifted 2×2×2 k-mesh and smooth cutoffs centred on 390 eV (HSE06, DD-r²SCAN, HISS and r²SCAN). The defect's runs and the band edges take large frozen cores for Ge. Each charge's start came from a search of many sites, shapes and spins in r²SCAN and HSE06, on an earlier build. HSE06 relaxed those starts. To find two states that a downhill path joins, one charge's structure is then given the other charge and relaxed. Each method relaxed both states at those spins, and followed each along the line through the minima, with closed shells kept unpolarised. Lower electronic states were searched for at both minima's structures, and not at the other points. The points take a looser SCF tolerance than the default, which moved a test's energy by under 0.2 meV. Where the carrier leaves its orbital on the defect, the difference of the two curves is extended as a straight line. Levels have Kumagai and Oba's correction (Phys. Rev. B 89, 195205), and count from that method's own band edges. Cross-sections follow Alkauskas, Yan and Van de Walle (Phys. Rev. B 90, 075202), on each method's anharmonic curves. All take HSE06's electron–phonon coupling with the bands within 26 meV of the edge, uncorrected for the cell's charge, and a point charge's Sommerfeld factor at HSE06's harmonic mean mass. That analysis is by our own code. There is no spin–orbit coupling, dispersion term, vibrational entropy or narrowing of the gap by vibrations.", "lab_check": {"result": "This kind missed most of the marks that were set before it was compared with measurements. Only its levels passed. The figures are HSE06's, mostly for Si, Ge and GaN, and no gate oxide or silicon nitride was checked.", "levels": "Passed in HSE06 and DD-r²SCAN, and missed in the other two. 55 of 57 were found, and missed by 0.13 eV on average (10% of the gap), and by up to 0.67. DD-r²SCAN's missed by 0.13, HISS's by 0.18 and r²SCAN's by 0.28. Differences within a host missed by 0.14 eV, which is 90% of their mean size, though those over 0.2 eV had the right sign in 93% of pairs. The only three in oxides (Ga₂O₃ and ZnO) were all about 0.4 eV too shallow (34 to 71% of their depth). HSE06's gaps of GaN and AlN are 8% too narrow, and the other hybrids' 5 to 16% too wide. Oxides' gaps may be further off.", "relaxation_energies": "Missed. 20 were too large by 0.17 eV on average (53% of the measured mean), as an offset and not a factor, and the other hybrids' were larger still. In GaN about 0.07 eV of that comes from how the measured ones are defined. Changes within a host were good to 28%, and those over 0.1 eV had the right sign in 96% of pairs. Ten phonon energies were 37% too low, largely as they leave out the ions beyond the cell.", "light": "Missed. All 16 energies were too low, by 0.45 eV on average (17%; DD-r²SCAN's missed by 12% and HISS's by 11%) and by up to 1.3 in ZnO, though changes over 0.2 eV within a host all had the right sign. Ten widths in GaN were within 11% on average, but their order was unreliable.", "cross_sections": "Missed badly. 30 of 44 got a value. The 16 that release under three times their relaxation energy were off by a median factor of 10, and by up to 10⁵. The other 14 were off by a median factor of about 6,000, and by up to 10¹⁰ or more, nearly all too low, as were all 7 at attractive centres.", "barriers": "Missed. The cross-sections' own had a value for only 11, which missed by 0.02 eV on average, or as much as their size. Of the 16 classical barriers on the curves, 8 were under 0.1 eV, and the rest were 0.12 to 2.3 eV. So a high barrier or a small cross-section here doesn't show that the real capture is slow."}, "known_error": "A random sample, of 69 levels of 25 defects, was repeated in HSE06 in a cell about twice as large, at one k-point. In gaps over 2 eV the levels moved by 0.3% of the gap on average, the relaxation energies by 1.5% of their mean and the barriers by 5% of theirs. In narrower gaps those were 1.3%, 7% and 27%, the last mostly in a few cases. Cross-sections typically moved under twofold, but at worst by over 10⁵ (in Ge). By the later, fuller set of those repeats, about one in nine distances between the minima, and one in seven Huang–Rhys factors, moved by 10% or more. Searching 26 crossings in all coordinates changed their barriers by about 20% of their mean, and lowered 5 by over 0.1 eV. In a small cell, VASP's HSE06 repeated 172 sums of the two relaxation energies to 0.3% of their mean in the wider gaps, and to 0.5% in the narrower. In one more it ended in another electronic state, and was 55% higher. A barrier that rests on an extended curve is rough. Searching 61 defects again, with three times the random moves, found a lower state at 7 of their 183 stable charges (4%).", "definitions": "Q is the mass-weighted distance along the straight line from the higher charge's minimum (x = 0) to the lower's (x = 1). A charge's relaxation energy is its energy at the other's structure above its own minimum. Its phonon energy is from the cell's curvature along Q about that minimum, and its Huang–Rhys factor counts the phonons in its relaxation. A barrier on the curves is the least classical energy at which the two states meet, with the carrier at its band's edge. Tunnelling or a crossing off the line can make a real activation energy far lower, and a repulsive centre's field adds to it. Marcus's is (released − λ)²/4λ, for the mean relaxation energy λ, where the two are within twofold. A capture is inverted if it releases more than the final charge's relaxation energy. Light's energies are vertical ones, between the level and that band's edge. They're given where they lie in the gap and both charges keep the carrier on the defect, and don't show that it glows. A width is at half height, for a Gaussian. It takes one vibration along the line for all those in the cell, and so is narrower than they would give wherever soft and stiff ones both take part. A cross-section is for direct capture by many phonons alone, into one final structure, and is the coefficient over √(3kT/m), with the density-of-states mass. It leaves out capture through excited or hydrogen-like states, other vibrations, Auger capture and light, so a real one can be far larger. The carrier is taken to be in its band, though many oxides trap holes by themselves. A host's atom between the sites, with an empty site beside it, has sometimes just swung aside by about 1 Å, with its bonds whole. A small v is a vacancy.", "band_gap_eV": {"HSE06": 0.79, "DD-r²SCAN": 0.7, "HISS": 1.06, "r²SCAN": 0.45}, "level_above_valence_band_eV": {"HSE06": 0.25, "DD-r²SCAN": 0.24, "HISS": 0.5, "r²SCAN": 0.09}, "distance_between_the_minima_u½Å": {"HSE06": 1.4, "DD-r²SCAN": 1.33, "HISS": 1.55, "r²SCAN": 1.21}, "longest_move_of_an_atom_Å": {"HSE06": 0.06, "DD-r²SCAN": 0.06, "HISS": 0.07, "r²SCAN": 0.05}, "states": [{"charge": 1, "net_spin_μB": 1, "structure_in_HSE06": "One S lies on a 4-fold site of Ge, with 3 Ge at 2.40 Å. One C lies 0.63 Å from a 4-fold site of Ge, with 3 Ge at 1.99 Å. Those two atoms are 3.28 Å apart.", "relaxation_energy_eV": {"HSE06": 0.1, "DD-r²SCAN": 0.09, "HISS": 0.15, "r²SCAN": 0.07}, "phonon_energy_meV": {"HSE06": 21, "DD-r²SCAN": 21, "HISS": 22, "r²SCAN": 20}, "Huang_Rhys_factor": {"HSE06": 5.0, "DD-r²SCAN": 4.6, "HISS": 6.7, "r²SCAN": 3.6}}, {"charge": 0, "net_spin_μB": 0, "structure_in_HSE06": "One S lies on a 4-fold site of Ge, with 3 Ge at 2.39 Å. One C lies 0.60 Å from a 4-fold site of Ge, with 3 Ge at 1.93 Å. Those two atoms are 3.29 Å apart.", "relaxation_energy_eV": {"HSE06": 0.11, "DD-r²SCAN": 0.1, "HISS": 0.16, "r²SCAN": 0.08}, "phonon_energy_meV": {"HSE06": 22, "DD-r²SCAN": 23, "HISS": 24, "r²SCAN": 22}, "Huang_Rhys_factor": {"HSE06": 4.9, "DD-r²SCAN": 4.5, "HISS": 6.4, "r²SCAN": 3.6}}], "electron_capture": {"reaction": "C_Ge–S_Ge(+1) + e⁻ → C_Ge–S_Ge(0)", "centre": "attractive", "energy_released_eV": {"HSE06": 0.54, "DD-r²SCAN": 0.46, "HISS": 0.57, "r²SCAN": 0.36}, "barrier_on_the_curves_eV": {"HSE06": 0.51, "DD-r²SCAN": 0.36, "HISS": 0.28, "r²SCAN": 0.27}, "Marcus's_barrier_eV": {"HSE06": 0.45, "DD-r²SCAN": 0.34, "HISS": 0.28, "r²SCAN": 0.27}, "emitted_light_eV": {"HSE06": 0.43, "DD-r²SCAN": 0.36, "HISS": 0.41, "r²SCAN": 0.28}, "its_width_at_0_K_eV": {"HSE06": 0.11, "DD-r²SCAN": 0.11, "HISS": 0.14, "r²SCAN": 0.1}, "absorbed_light_that_frees_the_carrier_eV": {"HSE06": 0.65, "DD-r²SCAN": 0.56, "HISS": 0.72, "r²SCAN": 0.43}, "doubts_on_the_cross_section": "In HSE06 the capture releases over three times its relaxation energy, where one vibration gives far too little, and other routes usually take over. An attractive centre often captures much faster through its hydrogen-like states.", "direct_multiphonon_cross_section_at_300_K_cm²": {"HSE06": 1.7e-19, "DD-r²SCAN": 4.7e-18, "HISS": 1.8e-17, "r²SCAN": 4.9e-17}, "its_range_among_the_hybrids_in_decades": 2.0, "in_HSE06": {"coupling_eV_per_u½Å": 0.016, "coupling_taken_at": "C_Ge–S_Ge(0)", "Sommerfeld_factor_at_300_K": 3.8, "coefficient_at_300_K_cm³_per_s": 4.3e-12, "cross_section_cm²": {"150 K": 2e-21, "450 K": 2.8e-18}, "its_activation_energy_near_300_K_eV": 0.18}}, "hole_capture": {"reaction": "C_Ge–S_Ge(0) + h⁺ → C_Ge–S_Ge(+1)", "centre": "neutral", "energy_released_eV": {"HSE06": 0.25, "DD-r²SCAN": 0.24, "HISS": 0.5, "r²SCAN": 0.09}, "barrier_rests_on_an_extended_curve_in": "DD-r²SCAN, HISS and r²SCAN", "barrier_on_the_curves_eV": {"HSE06": 0.07, "DD-r²SCAN": 0.07, "HISS": 0.28, "r²SCAN": 0.0}, "Marcus's_barrier_eV": {"HSE06": 0.05, "DD-r²SCAN": 0.05, "HISS": 0.19, "r²SCAN": 0.0}, "emitted_light_eV": {"HSE06": 0.15, "DD-r²SCAN": 0.15, "HISS": 0.35}, "its_width_at_0_K_eV": {"HSE06": 0.11, "DD-r²SCAN": 0.1, "HISS": 0.14}, "absorbed_light_that_frees_the_carrier_eV": {"HSE06": 0.36, "DD-r²SCAN": 0.34, "HISS": 0.65, "r²SCAN": 0.17}, "direct_multiphonon_cross_section_at_300_K_cm²": {"HSE06": 6.4e-15, "DD-r²SCAN": 5.4e-15, "HISS": 4e-17, "r²SCAN": 2e-14}, "its_range_among_the_hybrids_in_decades": 2.2, "in_HSE06": {"coupling_eV_per_u½Å": 0.026, "coupling_taken_at": "C_Ge–S_Ge(+1)", "Sommerfeld_factor_at_300_K": 1.0, "coefficient_at_300_K_cm³_per_s": 1.2e-07, "cross_section_cm²": {"150 K": 3.8e-15, "450 K": 8.3e-15}, "its_activation_energy_near_300_K_eV": 0.02}}, "agreement_between_methods": {"the_level_lies": {"in the gap's lower half": "HSE06, DD-r²SCAN, HISS and r²SCAN"}, "the_lower_barrier_on_the_curves_is": {"the hole's": "HSE06, DD-r²SCAN and r²SCAN", "neither, within 0.05 eV or both too high": "HISS"}, "the_electron's_capture_is": {"inverted": "HSE06, DD-r²SCAN, HISS and r²SCAN"}, "the_hole's_capture_is": {"inverted": "HSE06, DD-r²SCAN, HISS and r²SCAN"}, "range_of_λ_among_the_hybrids_as_percent_of_its_mean": 46}, "atoms_in_HSE06": {"orbital_that_takes_the_carrier": "By Löwdin's projections at x = 0.5 and one k-point, which can make like atoms differ, it has 48% on C1 (mostly p), and 10% on the half of the atoms that is furthest from the defect.", "bonds_and_near_distances_that_change_most_Å_from_+1_to_0": ["Ge3–C1 1.989 → 1.933", "Ge2–C1 1.989 → 1.933", "Ge1–C1 1.989 → 1.933", "Ge7–Ge2 2.467 → 2.457", "Ge3–Ge8 2.467 → 2.457", "Ge9–Ge1 2.467 → 2.457"], "columns": "atom | place at x = 0, in Å from the defect's middle | move to x = 1, in Å | moments at x = 0 and 1, in μB", "nearest_atoms": ["S1 | -0.95 -0.95 0.95 | -0.02 -0.02 0.02 | 0.03 0.00", "C1 | 0.95 0.95 -0.95 | -0.02 -0.02 0.02 | 0.55 0.00", "Ge1 | -0.53 1.89 -1.89 | 0.04 -0.03 0.03 | 0.03 0.00", "Ge2 | 1.89 1.89 0.53 | -0.03 -0.03 -0.04 | 0.03 0.00", "Ge3 | 1.89 -0.53 -1.89 | -0.03 0.04 0.03 | 0.03 0.00", "Ge4 | -2.29 -2.29 -0.51 | 0.00 0.00 0.01 | 0.00 0.00", "Ge5 | 0.51 -2.29 2.29 | -0.01 0.00 0.00 | 0.00 0.00", "Ge6 | -2.29 0.51 2.29 | 0.00 -0.01 0.00 | 0.00 0.00", "Ge7 | 3.42 3.42 -0.63 | -0.01 -0.01 0.03 | 0.04 0.00", "Ge8 | 3.42 0.63 -3.42 | -0.01 -0.03 0.01 | 0.04 0.00", "Ge9 | 0.63 3.42 -3.42 | -0.03 -0.01 0.01 | 0.04 0.00"]}, "curves_in_HSE06": {"columns": "x | Q in u½Å | the cell's energy in eV above its own minimum, of C_Ge–S_Ge(+1) | of C_Ge–S_Ge(0). Brackets mark a point that the curve leaves out, as one charge's electrons are changing their state there or before it, and a dash one that wasn't obtained.", "points": ["-5.66 | -7.92 | 2.575 | (3.356)", "-4.02 | -5.63 | 1.377 | 2.094", "-2.54 | -3.56 | 0.581 | 1.148", "-1.18 | -1.66 | 0.132 | 0.480", "0.00 | 0.00 | 0.000 | 0.110", "0.25 | 0.35 | 0.006 | 0.063", "0.50 | 0.70 | 0.025 | 0.028", "0.75 | 1.05 | 0.057 | 0.007", "1.00 | 1.40 | 0.102 | 0.000", "2.11 | 2.96 | 0.467 | 0.155", "3.16 | 4.43 | (1.033) | 0.626", "4.15 | 5.82 | – | 1.425", "5.14 | 7.20 | – | 2.628"]}, "host_crystal": {"primitive_cell_Å": ["0.0000 2.8289 -2.8289", "-2.8285 -2.8288 0.0000", "0.0000 2.8289 2.8289"], "supercell_matrix": [[3, 6, 3], [3, 0, 3], [3, 0, -3]], "nearest_image_Å": 17, "means_over_directions_in_HSE06": {"optical_permittivity": 15.36, "static_permittivity": 15.4}, "masses_of_one_band_and_valley_in_HSE06": {"electron": {"density_of_states": 0.21, "harmonic_mean": 0.12}, "hole": {"density_of_states": 0.39, "harmonic_mean": 0.077}}}, "run_times": ["HSE06 relaxation and search for lower electronic states in our DFT code, 3 runs (216 atoms): 42 to 47 s each on one H100.", "HSE06 in our DFT code: both charges' relaxations, the points of both curves, and the searches for lower electronic states (216 atoms): 420 s on one H100.", "HSE06 relaxation of the perfect supercell, and band edges in the primitive cell, in our DFT code (216 atoms): 19 s on one H200.", "HSE06 electron–phonon couplings with the band edges in our DFT code (216 atoms): 347 s on one H100.", "DD-r²SCAN in our DFT code: both charges' relaxations, the points of both curves, and the searches for lower electronic states (216 atoms): 521 s on one H100.", "DD-r²SCAN relaxation of the perfect supercell, and band edges in the primitive cell, in our DFT code (216 atoms): 21 s on one H200.", "HISS in our DFT code: both charges' relaxations, the points of both curves, and the searches for lower electronic states (216 atoms): 458 s on one H100.", "HISS relaxation of the perfect supercell, and band edges in the primitive cell, in our DFT code (216 atoms): 32 s on one H200.", "r²SCAN in our DFT code: both charges' relaxations, the points of both curves, and the searches for lower electronic states (216 atoms): 3,862 s on 32 vCPUs (AMD EPYC 9755).", "r²SCAN relaxation of the perfect supercell, and band edges in the primitive cell, in our DFT code (216 atoms): 46 s on 32 vCPUs (AMD EPYC)."]}